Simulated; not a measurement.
{"formula": "Pd", "space_group": "Fm-3m", "property": "the elastic constants, and the bulk, shear and Young's moduli", "method": {"name": "small strains, starting from the crystal as relaxed in vdW-DF-cx", "program": "VASP 6.6.1", "run_in": "vdW-DF-cx", "as_run": ["VASP strained the relaxed crystal, in vdW-DF-cx."], "in_general": "The cell is strained slightly along each independent direction, its atoms are relaxed, and the elastic constants are read from the stresses, in the ground state's own method and magnetic order. The moduli are Hill's means for a dense polycrystal at 0 K. They say how a perfect crystal gives at first, and nothing of when it yields or breaks. Our DFT code, VASP or ABINIT gives the forces and stresses, and our own scripts fit the constants to them. Outside our DFT code they also relax the atoms, and they correct VASP's stress for its cutoff."}, "notes": ["VASP strained the relaxed crystal, in vdW-DF-cx."], "structure": {"cell": {"a": 3.885}, "sites": [["Pd", "4a", 0, 0, 0]], "relaxed_in": "vdW-DF-cx", "starting_structure": "a measured one from the Crystallography Open Database"}, "values": {"bulk_modulus_in_GPa": 196, "shear_modulus_in_GPa": 52, "Young's_modulus_in_GPa": 143}, "notes_on_the_results": {"notes": ["Elastic constants in GPa (atoms relaxed under strains of about 2%): C₁₁ = 235, C₁₂ = 177, C₄₄ = 76.5.", "A polycrystal, by Hill's mean: bulk modulus 196 GPa, shear modulus 52.0 GPa, Young's modulus 143 GPa, Poisson's ratio 0.38."]}, "run_times": {"this_calculation": ["The learned potential PET-OMat, finite-difference Hessian to precondition DFT's relaxation, 3 runs (1 atom): 1 s each on 4 vCPUs (AMD EPYC), summing to 3 s.", "VASP, vdW-DF-cx relaxation in a fixed cell for the elastic constants, 3 runs (1 atom, 30×30×30 k-mesh, spin-polarised, 1 step): 26 s to 4.2 min each on 16 vCPUs, summing to 8.9 min.", "Together these used 2.4 vCPU-hours."]}}